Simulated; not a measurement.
{"formula": "HfPd4Au5", "space_group": "P-1", "property": "electric field gradients and quadrupole couplings", "method": {"name": "r²SCAN", "program": "our DFT code", "known_error": "These runs use's own PAW data, which differ from the ground state's."}, "notes": ["The gradients are for atoms at rest. Vzz is the tensor's principal value of largest size. A coupling is the size of eQVzz/h, for the isotope's tabulated quadrupole moment Q (Stone, IAEA, INDC(NDS)-0833, 2021). A site's number counts its element's sites in the structure's order.", "Spin–orbit coupling is left out, which can move the gradients at and beside Hf and Au. In our tests it moved some heavy elements' by next to nothing, and Bi's in Bi₂Se₃ by over half."], "caution": "Some of these results are doubtful; see the notes after them.", "structure": {"cell": {"a": 4.903, "b": 5.766, "c": 6.4, "alpha": 76.32, "beta": 75.04, "gamma": 75.07}, "sites": [["Hf", "1a", 0, 0, 0], ["Pd", "2i", 0.1951, 0.2921, 0.6092], ["Pd", "2i", 0.3949, 0.1003, 0.1991], ["Au", "1c", 0, 0.5, 0], ["Au", "2i", 0.2048, 0.8008, 0.599], ["Au", "2i", 0.3973, 0.6065, 0.1998]], "relaxed_in": "r²SCAN", "starting_structure": "a calculated one from the Alexandria database"}, "values": {"sites": {"Hf": {"Vzz_1e21_V_per_m2": 6.29, "asymmetry": 0.44, "isotope": "177Hf", "quadrupole_coupling_size_MHz": 512, "highest_NQR_line_MHz": 108}, "Pd1": {"Vzz_1e21_V_per_m2": 6.88, "asymmetry": 0.2, "isotope": "105Pd", "quadrupole_coupling_size_MHz": 110, "highest_NQR_line_MHz": 32.7}, "Pd2": {"Vzz_1e21_V_per_m2": 6.23, "asymmetry": 0.29, "isotope": "105Pd", "quadrupole_coupling_size_MHz": 99.5, "highest_NQR_line_MHz": 29.3}, "Au1": {"Vzz_1e21_V_per_m2": 17.0, "asymmetry": 0.35, "Vzz_axis": "towards a neighbouring Hf", "isotope": "197Au", "quadrupole_coupling_size_MHz": 225, "highest_NQR_line_MHz": 115}, "Au2": {"Vzz_1e21_V_per_m2": 6.31, "asymmetry": 0.7, "Vzz_axis": "along its bonds to Au and Hf", "isotope": "197Au", "quadrupole_coupling_size_MHz": 83.4, "highest_NQR_line_MHz": 45.0}, "Au3": {"Vzz_1e21_V_per_m2": 8.79, "asymmetry": 0.59, "Vzz_axis": "at 50° to its shortest bond (to Pd)", "isotope": "197Au", "quadrupole_coupling_size_MHz": 116, "highest_NQR_line_MHz": 61.4}}}, "ground_state": {"method": "r²SCAN", "program": "our DFT code", "energy_above_hull_meV_per_atom": 37, "magnetic_order": "none"}, "notes_on_the_results": {"notes": ["By Löwdin's projections in our DFT code, Au1's d orbitals hold 9.66 electrons, and dxy + dx²−y² − (dxz + dyz)/2 − dz² is +0.09, with z along the axis of Vzz; Au2's d orbitals hold 9.70 electrons, and dxy + dx²−y² − (dxz + dyz)/2 − dz² is +0.06, with z along the axis of Vzz; Au3's d orbitals hold 9.71 electrons, and dxy + dx²−y² − (dxz + dyz)/2 − dz² is +0.05, with z along the axis of Vzz. These counts move charge from anions to cations, so they compare only between sites with like neighbours, and to about 0.03 electron. A positive imbalance makes Vzz more positive, but uneven p orbitals, which aren't counted, often outweigh it.", "The gradient at Pd1 and Pd2 is what is left of large parts that cancel. In our repeats of gradients over 0.3 × 10²¹ V/m² that passed our other checks, our DFT code's and VASP's sizes differed by over a quarter at 3 of 36 sites of Pd.", "The gradient at Au1, Au2 and Au3 is less sure than the known error says. Those of linear gold(I) were 11 to 38% too small, and those of square-planar gold(III) up to 1.9 mm/s off, most of all where the measured one is near zero.", "At Hf, Pd1 and Pd2, a coarser mesh of k-points may change the gradient by up to a quarter, or by 0.04 × 10²¹ V/m² where it is small."]}, "run_times": {"this_property": ["Our DFT code, r²SCAN single point with electric field gradients (10 atoms, 2,431 k-points): 4.8 min on 16 vCPUs (Intel Xeon).", "Our DFT code, r²SCAN single point with electric field gradients on a coarser k-mesh as a check (10 atoms, 1,170 k-points): 2.5 min on 16 vCPUs (Intel Xeon).", "Our DFT code, r²SCAN single point (10 atoms, 560 k-points): 32 s on 16 vCPUs (AMD EPYC).", "Together these used 2.1 vCPU-hours."]}}